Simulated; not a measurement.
{"formula": "IrSiTe", "space_group": "P2_1/c", "property": "relaxed structure and formation energy", "method": {"name": "r²SCAN", "program": "our DFT code", "known_error": "On compounds other than oxides and halides in our tests, it missed measured formation enthalpies by 0.06 eV per atom and volumes by 1.6% on average. Its competing phases and elements may have used any of our builds. Put on one zero, their energies agreed within 0.13 meV per atom in nine of ten, but about one magnetic run in fifty ended in another state."}, "notes": ["A learned potential took the relaxation's first steps, and DFT finished it. No distortion of lower symmetry was looked for, except any that an order of spins or orbitals brings, so the crystal may be unstable against one.", "The values with spin–orbit coupling rest on a further run, with no atom moved. All the others leave it out. In our tests on six compounds, our DFT code and VASP differed by 0.01 eV per atom on average in the coupling's effect on the formation energy.", "The hull is built from a list of measured and predicted phases of these elements, in the same method. Most of those were relaxed by a learned potential and then loosely by DFT, which in a few left the potential's cell as it was.", "In our tests the cohesive energies of 22 transition metals missed by 0.4 eV per atom on average, and a compound carries its elements' errors in proportion.", "The formation energy is relative to fcc Ir, diamond Si and trigonal Te.", "Our list of phases has no other structure of this formula, so none was compared."], "caution": "Some of these results are doubtful; see the notes after them.", "structure": {"cell": {"a": 6.358, "b": 6.289, "c": 6.363, "beta": 113.54}, "sites": [["Ir", "4e", 0.2108, 0.016, 0.2058], ["Si", "4e", 0.143, 0.1477, 0.8328], ["Te", "4e", 0.3405, 0.6191, 0.1417]], "relaxed_in": "r²SCAN", "before_relaxation": {"source": "a calculated one from the Alexandria database", "space_group": "P2_1/c", "cell": {"a": 6.384, "b": 6.324, "c": 6.399, "beta": 113.59}, "sites": [["Ir", "4e", 0.2114, 0.0156, 0.2053], ["Si", "4e", 0.143, 0.1489, 0.8325], ["Te", "4e", 0.3397, 0.6194, 0.1411]]}}, "values": {"formation_energy_eV_per_atom": -0.549, "energy_above_hull_meV_per_atom": 0, "cohesive_energy_eV_per_atom": 5.24, "band_gap_eV": 1.13, "gap_is_direct": false, "least_direct_gap_eV": 1.37, "density_g_per_cm3": 9.9, "volume_Å3_per_atom": 19.44, "magnetic_order": "none", "formation_energy_with_spin_orbit_eV_per_atom": -0.528, "band_gap_with_spin_orbit_eV": 1.12, "least_direct_gap_with_spin_orbit_eV": 1.35, "dimensions_of_bonding": 3, "is_polar": false, "nearest_neighbours_Å": {"Ir–Si": 2.36, "Si–Te": 2.66}, "neighbours": {"Ir": "3 Si (1 at 2.36, 1 at 2.39 and 1 at 2.40 Å), 3 Te (2 at 2.70 and 1 at 2.71 Å) and 1 Ir at 2.91 Å", "Si": "3 Ir (1 at 2.36, 1 at 2.39 and 1 at 2.40 Å) and 1 Te at 2.66 Å [1 more Te at 3.34 Å]", "Te": "1 Si at 2.66 Å and 3 Ir (2 at 2.70 and 1 at 2.71 Å)"}, "shortest_distances_of_other_pairs_Å": {"Si–Si": 3.43}, "lowest_mixture_of_other_formulas": [{"formula": "IrTe3", "space_group": "P2_1/c", "share_of_atoms": 0.444, "formation_energy_eV_per_atom": -0.301, "structure_is_by_analogy": true}, {"formula": "Ir3Si5", "space_group": "P2_1/c", "share_of_atoms": 0.296, "formation_energy_eV_per_atom": -0.666, "structure_is_from": "the Materials Project"}, {"formula": "Ir3Si4", "space_group": "Pnma", "share_of_atoms": 0.259, "formation_energy_eV_per_atom": -0.707, "structure_is_from": "the Materials Project"}], "energy_above_that_mixture_meV_per_atom": -35}, "notes_on_the_results": {"notes": ["Through its 3 Te, Ir shares an edge with 1 Ir, and corners with 4 Ir (Ir–Te–Ir 117 to 121°). That count leaves out Si.", "The relaxed crystal is itself among the listed phases, one from Alexandria.", "No moments survive from a start with parallel spins.", "The band gap is indirect, from a point near k = (0.09, 0, 0.36) to Γ. The least direct gap lies at a point near k = (0.13, 0.41, −0.47). Here k is in the reciprocal axes of the conventional cell.", "Without spin–orbit coupling, a narrow gap in r²SCAN of a compound of Sb, Te, Hg or Tl can be too wide as well as too narrow."]}, "run_times": {"relaxation_and_ground_state": ["The learned potential PET-MAD, first guess at the structure, which DFT may not use (12 atoms): 15 s on 4 vCPUs (AMD EPYC).", "Our DFT code, r²SCAN single point, 3 runs (12 atoms): from 13 s (36 k-points) to 16 s (180 k-points) on 4 vCPUs (AMD EPYC), summing to 43 s.", "Our DFT code, r²SCAN relaxation (12 atoms, 40 k-points, 6 steps): 16 s on 4 vCPUs (AMD EPYC).", "Our DFT code, r²SCAN single point with band energies, 3 runs (12 atoms, 40 k-points): from 10 s (bands at 80 k-points) to 11 s (bands at 94 k-points) on 16 vCPUs (AMD EPYC), summing to 32 s.", "Our DFT code, r²SCAN single point with band energies (12 atoms, 40 k-points, bands at 15 k-points): 10 s on 4 vCPUs (AMD EPYC).", "Our DFT code, r²SCAN+SOC single point with band energies (12 atoms, 36 k-points, bands at 15 k-points): 15 s on 16 vCPUs (AMD EPYC).", "Together these used 18 vCPU-minutes."]}}